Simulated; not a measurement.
{"film": "amorphous In–Ga oxide (In:Ga = 3:1)", "defect": "one added H", "method": "Plane-wave PAW DFT in VASP 6.6.1, with the potentials In_d, Ga_d_GW, Zn, O and H, at 450 eV, in a periodic amorphous cell of about 72 metal atoms, made self-consistent at the one k-point (¼, ¼, ¼). Each run begins with a rough one in PBEsol, which in a charged cell gives a BRMIX warning, as it starts from neutral atoms. Every run is a single point at a structure that r²SCAN relaxed in our DFT code, in a cell that a learned potential had quenched. A defect's structure is a minimum from a search about one site. It needn't be the lowest there, nor its charge the stable one. The cell has one defect for about 100 O, and a uniform background cancels any charge. Its O are matched to the perfect film's by the least movement, which also names any vacant site, and a distance from the defect is from the nearest of that site and its H. r²SCAN and LAK are meta-GGAs, and HSE06 is a screened hybrid. A quadrupole coupling, as NMR sees it, is C_Q = eQV_zz/h, where V_zz is the largest principal value in size of the electric field gradient at the nucleus, with the atoms at rest and no spin. η is that tensor's asymmetry, from 0 to 1, and near 1 the sign of C_Q means little. Q is 2.85783 for ²H, −25.58 for ¹⁷O, 772 for ¹¹⁵In, 107 for ⁷¹Ga and 122 for ⁶⁷Zn, in mb (Pyykkö, Mol. Phys. 116, 1328, 2018), the last good to 8%. The cores are frozen, so their polarisation is left out. The atoms described are any H, any hydroxyl's O, the nearest metal to any H on metal and, where electrons are trapped, the nearby metal or pair of metals whose spheres gain most s electrons in r²SCAN. Beside an H, those must also match the metals that hold the electrons in our DFT code. If that leaves no O or no metal, the most changed one is added, which is that within 4 Å whose 1s level the defect moves most, up or down. In, Ga and Zn count as bonded to O within 2.65, 2.35 and 2.5 Å, and to H within 2.45, 2.2 and 2.25, and H to O within 1.3.", "film's_making": "The film is modelled by 8 cubic, periodic and stoichiometric cells of 180 atoms, with no surface and no hydrogen of their own. A learned potential cooled each from a melt, at 10 K/ps from 1,900 to 700 K, at no pressure. r²SCAN relaxed the cells to zero pressure, though a cube keeps a shear stress of about 1 GPa, and aged them: it put a vacancy (neutral, and +2) or a proton at each O, or a hydride beside each metal atom, relaxed, undid that and relaxed again, and kept any form that was over 0.04 eV lower with no O–O or metal–metal bond. A wider search can still find lower ones. A sputtered or ALD film isn't made so, and its structure may differ.", "known_errors": "Against PySCF's r²SCAN with all electrons in 11 small molecules, the gradients at In, Ga and Zn were on average 10 to 12% too small with the usual potentials, and 2 to 4% with semicore ones, which free the next s and p shells. With either they were about 4% too small at O, and 3% too large at H. In four cells of amorphous InGaZnO₄, semicore potentials raised In's by 10%, Ga's by 9% and Zn's by 4%. No value here is corrected for that. In five defects' cells with the usual potentials, a cutoff of 600 eV or four k-points moved an element's in r²SCAN by under 1% on average. No larger cell was tried, and no second code has repeated a film.", "lab_check": "Against seven measured couplings of Zn, Ga and O in crystalline oxides and hydroxides, r²SCAN's median miss was 20%, which misses our bar of 15%, LAK's 20% and HSE06's 18%. r²SCAN's were 20 to 26% too small at three Ga, 43% at the one Zn, and up to 17% too large at three O. With semicore potentials, which we tried afterwards, its median miss was 18%. We found none at In or H, or in a film.", "series": "Quadrupole couplings: added H atoms in amorphous In–Ga oxide (In:Ga = 3:1)", "cell": {"name": "cell 2, site 144", "atoms_with_no_defect": "In54 Ga18 O108", "side_Å": 13.36, "film's_density_g/cm³": 6.51}, "charge": "+1", "hydrogen_is": "a hydroxyl", "atoms_within_4_Å_of_the_defect_or_described_below,_by_their_numbers_in_this_cell,_xyz_in_Å": "H 180: 0.00 0.00 0.00; O 133: 0.60 0.34 -0.71; O 139: -0.96 -0.35 1.53; O 123: 0.85 -2.35 0.18; In 8: -0.15 1.42 2.20; In 25: 1.38 -1.50 -1.71; In 3: -0.39 1.02 -2.59; O 104: -2.27 0.31 -1.76; In 33: -2.82 0.66 0.37; O 89: 1.08 2.61 0.82; In 6: 2.65 1.37 -0.18; O 144: -1.65 2.40 0.99; In 32: 0.29 -2.05 2.40; Ga 66: -0.37 3.26 -0.17; O 92: 0.06 -0.91 -3.24; O 130: 3.28 -0.32 0.99; O 116: 2.84 0.13 -1.96; O 84: -2.17 -2.66 -0.88; O 160: -0.48 2.98 -1.92; In 27: -1.72 -2.02 -2.83; In 44: -0.49 -3.85 -0.43", "about_this_form": ["The film doesn't go back once this defect is undone, so its changes include a lasting rearrangement."], "nuclei": [{"nucleus": "²H of atom 180", "is": "a hydroxyl's H", "neighbours_(and_how_many_O_each_metal_has)": "nearest O at 0.989 and 1.84 Å; its O has In at 2.23 Å (6 O), In at 2.25 Å (6 O), In at 2.36 Å (6 O)", "C_Q_MHz": {"r²SCAN": 0.222, "LAK": 0.22, "HSE06": 0.223}, "η": {"r²SCAN": 0.03, "LAK": 0.03, "HSE06": 0.03}}, {"nucleus": "¹⁷O of atom 133", "is": "a hydroxyl's O", "neighbours_(and_how_many_O_each_metal_has)": "In at 2.23 Å (6 O), In at 2.25 Å (6 O), In at 2.36 Å (6 O); H at 0.989 Å", "from_the_defect_Å": 0.99, "in_the_perfect_film": "In at 2.18 Å (5 O), In at 2.26 Å (6 O), In at 2.27 Å (5 O), In at 2.31 Å (6 O)", "moved_from_there_Å": 0.36, "in_the_perfect_film_in_r²SCAN": {"C_Q_MHz": -2.63, "η": 0.59}, "C_Q_MHz": {"r²SCAN": -5.34, "LAK": -5.63, "HSE06": -5.34}, "η": {"r²SCAN": 0.23, "LAK": 0.22, "HSE06": 0.24}}, {"nucleus": "¹¹⁵In of atom 6", "is": "the most changed metal within 4 Å", "neighbours": "O at 2.15, 2.18, 2.23, 2.24, 2.27 and 2.36 Å; nearest metal Ga at 3.22 Å", "from_the_defect_Å": 2.99, "in_the_perfect_film": "O at 2.13, 2.21, 2.24, 2.25, 2.26 and 2.26 Å; nearest metal Ga at 3.19 Å", "moved_from_there_Å": 0.11, "in_the_perfect_film_in_r²SCAN": {"C_Q_MHz": -175, "η": 0.67}, "C_Q_MHz": {"r²SCAN": 213, "LAK": 211, "HSE06": 225}, "η": {"r²SCAN": 0.28, "LAK": 0.28, "HSE06": 0.28}}], "other_atoms_within_4_Å": {"columns": "the atom (and its neighbours), its distance from the defect in Å, C_Q in MHz in the perfect film in r²SCAN, the same here in r²SCAN, LAK and HSE06, and η here in r²SCAN", "rows": ["O 139 (In3, was In4) 1.84 2.93 4.33 4.09 4.59 0.37", "O 123 (In4) 2.51 2.94 2.44 2.33 2.52 0.65", "In 8 (5 O, was 6 O) 2.63 -288 223 220 235 0.70", "In 25 (6 O, was 5 O) 2.67 -185 -185 -182 -195 0.55", "In 3 (6 O, was 5 O) 2.81 -273 -250 -249 -262 0.67", "O 104 (In4, was In3) 2.89 -3.68 -3.55 -3.37 -3.70 0.89", "In 33 (6 O) 2.92 -66 -118 -116 -124 0.29", "O 89 (In3Ga) 2.94 -2.29 2.46 2.34 2.53 0.40", "O 144 (In3Ga) 3.08 1.81 -1.29 -1.15 -1.39 0.82", "In 32 (6 O) 3.17 263 175 172 185 0.18", "Ga 66 (4 O) 3.29 -18.9 19.9 20.0 20.7 0.95", "O 92 (In4) 3.37 1.33 -1.94 -1.90 -1.96 0.43", "O 130 (In3) 3.44 3.65 3.69 3.39 3.96 0.80", "O 116 (In3Ga) 3.46 1.40 1.73 1.66 1.78 0.65", "O 84 (In2Ga) 3.54 5.20 5.26 4.85 5.55 0.38", "O 160 (In2Ga) 3.58 4.65 4.70 4.31 4.96 0.68", "In 27 (6 O, was 5 O) 3.88 267 287 286 301 0.38", "In 44 (6 O) 3.90 -206 -237 -236 -249 0.56"]}, "run_times": ["r²SCAN ground state, with core levels and field gradients, in VASP, 2 runs (180 to 181 atoms): 739 to 831 s each on 16 vCPUs (AMD EPYC).", "LAK ground state, with core levels and field gradients, in VASP (181 atoms): 803 s on 16 vCPUs (AMD EPYC).", "HSE06 ground state, with core levels and field gradients, in VASP (181 atoms): 3,185 s on 16 vCPUs (AMD EPYC)."]}